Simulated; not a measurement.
{"formula": "BiGaTeO6", "space_group": "P312", "property": "point defect", "of": {"defect": "O vacancy"}, "method": {"name": "DD-RSH-CAM supercell at one k-point, with the atoms held where r²SCAN left them after a search in PBEsol, and corrected for its size", "program": "VASP 6.6.1, with our DFT code for the band gap and the permittivities, and pydefect 0.10.1 for the correction", "known_error": "Seven anion vacancies' levels were 0.2 eV from measured ones on average."}, "notes": ["Charges from +2 to 0 were calculated, in a supercell of 72 atoms whose images lie 10.0 Å apart. There, at one mean-value k-point, away from Γ, VASP relaxed six defect structures with PBEsol, and then, with r²SCAN, the best at each charge that the defect held. A relaxation stops, often at its first step in the second functional, once it is predicted to gain under 4 meV more in the first or 8 meV in the second, and that gain is counted. One that runs out of steps may have up to 50 meV left. The size correction (after Kumagai and Oba) uses a static permittivity of 22 to 29 by axis.", "In our tests on nine oxides of Zn, Cd or main-group metals, DD-RSH-CAM's gap was always wider than the measured one, by 0.7 eV on average. So this gap may be too wide, and levels may lie nearer one edge or both than is given.", "The remaining notes are on the crystal's structure and ground state.", "With spin–orbit coupling a gap in r²SCAN is usually too narrow, so it needn't be nearer the real one than the gap without."], "caution": "Some of these results are doubtful; see the notes after them.", "structure": {"cell": {"a": 5.163, "c": 5.01}, "sites": [["Bi", "1a", 0, 0, 0], ["Ga", "1d", "1/3", "2/3", 0.5], ["Te", "1f", "2/3", "1/3", 0.5], ["O", "6l", 0.3741, 0.0073, 0.2854]], "relaxed_in": "r²SCAN", "starting_structure": "a calculated one from the Open Quantum Materials Database"}, "values": {"host_band_gap_eV": 4.43, "stable_charges": [2, 0], "further_charges_may_be_stable": true, "transition_levels": [{"charges": "+2/0", "above_valence_band_eV": 1.94, "below_conduction_band_eV": 2.49}]}, "ground_state": {"method": "r²SCAN", "program": "our DFT code", "energy_above_hull_meV_per_atom": 0, "magnetic_order": "none"}, "notes_on_the_results": {"notes": ["VASP then ran DD-RSH-CAM on three of the defect's structures and on the perfect cell, with the atoms held. Those are the states that were stable in r²SCAN or might become so, and the hybrid hasn't tested any other charge. The valence-band top is the perfect cell's highest level, moved by r²SCAN's step from its k-point to the true top, and the gap of 4.4 eV is DD-RSH-CAM's by our DFT code. These values leave out spin–orbit coupling, which narrows the ground state's gap by 0.53 eV. DD-RSH-CAM's share of exact exchange falls from 100% at short range to 22% at long range, which is the inverse of the crystal's electronic permittivity, and is half way between at 0.3 Å.", "As the Fermi level rises through the gap, the defect's charge goes from +2 to 0. (+2/0) lies 1.94 eV above the valence-band top and 2.49 eV below the conduction-band bottom. It takes more than one electron at once (negative U), and there the charge +1 lies 0.24 eV higher. No negative state was found to be stable in the gap.", "Counting from the valence-band top, the study from r²SCAN's energies, in HSE06's gap of 3.6 eV, has (+2/0) at 1.22 eV. That puts (+2/0) 2.37 eV below HSE06's conduction-band bottom.", "At a charge of +2, its nearest Te (at first 1.93 Å away) moves about 0.25 Å outwards, and its nearest Ga (at first 1.98 Å away) moves about 0.25 Å outwards. At a charge of 0, its nearest Te (at first 1.93 Å away) moves about 0.2 Å inwards, and its nearest Ga (at first 1.98 Å away) moves about 0.3 Å outwards.", "At a charge of 0, DD-RSH-CAM leaves a force of 1.1 eV/Å, net of any in the perfect cell, on an atom, so that state might gain up to some tenths of an eV by relaxing.", "No run was made at a negative charge, since the search stops where PBEsol shows no level of the defect's own for more electrons, so such a state isn't ruled out.", "The remaining notes are on the crystal's structure and ground state.", "Without spin–orbit coupling, a wide gap in r²SCAN of an oxide of Bi is typically within about 10% of the measured edge of absorption."]}, "run_times": {"this_property": ["Our DFT code, r²SCAN DFPT permittivity and Born charges with their ground state (9 atoms, 96 k-points, further k-points of its own for the field's response): 29 s on 4 vCPUs (AMD EPYC).", "Our DFT code, RPA@r²SCAN dielectric matrix at one q-point with its ground state (9 atoms, 2×2×2 k-mesh, 1,038 empty bands, 150 eV screening cutoff): 14 s on 16 vCPUs (AMD EPYC).", "Our DFT code, DD-RSH-CAM single point (9 atoms, 96 k-points): 28 s on 16 vCPUs (AMD EPYC).", "Our DFT code, DD-RSH-CAM's screened stand-in single point with band energies (9 atoms, 96 k-points, bands at 3 k-points): 50 s on 16 vCPUs (AMD EPYC).", "Our DFT code, r²SCAN single point (9 atoms, 96 k-points): 7 s on 4 vCPUs (AMD EPYC).", "Our DFT code, HSE06 single point with band energies (9 atoms, 96 k-points, bands at 3 k-points): 39 s on 16 vCPUs (AMD EPYC).", "Our DFT code, r²SCAN single point with band energies (9 atoms, 6×6×6 k-mesh, bands at 4 k-points): 10 s on 4 vCPUs (AMD EPYC).", "Our DFT code, r²SCAN DFPT Γ-point phonons, permittivity and Born charges with their ground state (9 atoms, 96 k-points, further k-points of its own for the field's response): 17 s on 16 vCPUs (AMD EPYC).", "pydefect, finite-size charge corrections, 8 runs: 2 to 3 s each on 4 vCPUs (AMD EPYC), summing to 19 s.", "Its runs, timed or not, include those on the perfect crystal, and the semilocal search for the defect's structures."]}}